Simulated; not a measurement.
{"formula": "AuSn", "space_group": "Pnma", "property": "shifts of the vibrations at Γ with pressure", "method": {"name": "harmonic modes at Γ, from force constants by perturbation theory in r²SCAN, in cells with 2% less and more volume, with the shape and atoms relaxed", "program": "The DFT code, with our own scripts for the modes and their slopes", "known_error": "In our only test on a metal, Sb, the slope was nearly twice the measured one, while in 14 insulators without moments, half of 62 measured slopes, all under 10 cm⁻¹ per GPa, were met within 0.4."}, "notes": ["A Grüneisen parameter is −d ln ν/d ln V, and a slope is that times the frequency over the bulk modulus, both at zero pressure and 0 K.", "Under 50 cm⁻¹ neither a Grüneisen parameter nor a slope counts as a value, since a small error in the forces can change them much.", "In our tests, two codes' Grüneisen parameters differed by up to 0.15 for lines above 170 cm⁻¹, and mostly by up to 0.4 for those from 90 to 150, and none under 90 was compared. For a line near 90 cm⁻¹ that pressure softens fast, they were −5.9 and −4.4.", "In our tests on 20 non-magnetic metals in r²SCAN, 1.5 times the k-points along each axis changed the highest line's Grüneisen parameter by 3% or less in 18, and by 10 and 14% in the other two.", "The k-points can move a metal's low modes far: in our tests a denser mesh raised one by half in one metal, and made a large imaginary one real in another.", "The values leave out spin–orbit coupling."], "caution": "Some of these results are doubtful; see the notes after them.", "structure": {"cell": {"a": 8.609, "b": 3.639, "c": 5.614}, "sites": [["Au", "4c", 0.0908, 0.25, 0.1654], ["Sn", "4c", 0.1516, 0.25, 0.6585]], "relaxed_in": "r²SCAN", "starting_structure": "a calculated one from the Alexandria database"}, "values": {"highest_mode_slope_cm-1_per_GPa": 4.2, "highest_mode_gruneisen_parameter": 2.3, "least_gruneisen_parameter_of_modes_from_50_cm-1": 1.2, "modes": [{"frequency_cm-1": 33, "symmetry": "B1g", "allowed_in": "Raman", "gruneisen_parameter": null, "slope_cm-1_per_GPa": null, "kinetic_energy_and_motion": "Au 66%, Sn 34%"}, {"frequency_cm-1": 41, "symmetry": "Ag", "allowed_in": "Raman", "gruneisen_parameter": null, "slope_cm-1_per_GPa": null, "kinetic_energy_and_motion": "Au 70%, Sn 30%"}, {"frequency_cm-1": 49, "symmetry": "Ag", "allowed_in": "Raman", "gruneisen_parameter": null, "slope_cm-1_per_GPa": null, "kinetic_energy_and_motion": "Au 67%, Sn 33%"}, {"frequency_cm-1": 50, "symmetry": "B3u", "allowed_in": "infrared", "gruneisen_parameter": null, "slope_cm-1_per_GPa": null, "kinetic_energy_and_motion": "Au 72%, Sn 28%"}, {"frequency_cm-1": 51, "symmetry": "Au", "allowed_in": "neither Raman nor infrared", "gruneisen_parameter": 1.9, "slope_cm-1_per_GPa": 1.2, "kinetic_energy_and_motion": "Au 80%, Sn 20%"}, {"frequency_cm-1": 56, "symmetry": "B2g", "allowed_in": "Raman", "gruneisen_parameter": 3.1, "slope_cm-1_per_GPa": 2.3, "kinetic_energy_and_motion": "Au 69%, Sn 31%"}, {"frequency_cm-1": 57, "symmetry": "B3g", "allowed_in": "Raman", "gruneisen_parameter": 3.2, "slope_cm-1_per_GPa": 2.4, "kinetic_energy_and_motion": "Sn 60%, Au 40%"}, {"frequency_cm-1": 69, "symmetry": "B3g", "allowed_in": "Raman", "gruneisen_parameter": 3.0, "slope_cm-1_per_GPa": 2.7, "kinetic_energy_and_motion": "Au 60%, Sn 40%"}, {"frequency_cm-1": 69, "symmetry": "B1u", "allowed_in": "infrared", "gruneisen_parameter": 1.9, "slope_cm-1_per_GPa": 1.7, "kinetic_energy_and_motion": "Au 83%, Sn 17%"}, {"frequency_cm-1": 72, "symmetry": "Au", "allowed_in": "neither Raman nor infrared", "gruneisen_parameter": 2.5, "slope_cm-1_per_GPa": 2.3, "kinetic_energy_and_motion": "Sn 80%, Au 20%"}, {"frequency_cm-1": 76, "symmetry": "B2g", "allowed_in": "Raman", "gruneisen_parameter": 2.4, "slope_cm-1_per_GPa": 2.4, "kinetic_energy_and_motion": "Au 98%"}, {"frequency_cm-1": 77, "symmetry": "B2u", "allowed_in": "infrared", "gruneisen_parameter": 2.7, "slope_cm-1_per_GPa": 2.6, "kinetic_energy_and_motion": "Sn 62%, Au 38%"}, {"frequency_cm-1": 94, "symmetry": "B1g", "allowed_in": "Raman", "gruneisen_parameter": 2.5, "slope_cm-1_per_GPa": 3.0, "kinetic_energy_and_motion": "Sn 66%, Au 34%"}, {"frequency_cm-1": 105, "symmetry": "B3u", "allowed_in": "infrared", "gruneisen_parameter": 3.1, "slope_cm-1_per_GPa": 4.1, "kinetic_energy_and_motion": "Sn 62%, Au 38%"}, {"frequency_cm-1": 105, "symmetry": "B1u", "allowed_in": "infrared", "gruneisen_parameter": 2.3, "slope_cm-1_per_GPa": 3.1, "kinetic_energy_and_motion": "Sn 75%, Au 25%"}, {"frequency_cm-1": 115, "symmetry": "B2g", "allowed_in": "Raman", "gruneisen_parameter": 2.1, "slope_cm-1_per_GPa": 3.1, "kinetic_energy_and_motion": "Sn 95%"}, {"frequency_cm-1": 116, "symmetry": "Ag", "allowed_in": "Raman", "gruneisen_parameter": 3.3, "slope_cm-1_per_GPa": 5.0, "kinetic_energy_and_motion": "Sn 78%, Au 22%"}, {"frequency_cm-1": 129, "symmetry": "B1u", "allowed_in": "infrared", "gruneisen_parameter": 2.2, "slope_cm-1_per_GPa": 3.6, "kinetic_energy_and_motion": "Sn 70%, Au 30%"}, {"frequency_cm-1": 130, "symmetry": "Ag", "allowed_in": "Raman", "gruneisen_parameter": 2.4, "slope_cm-1_per_GPa": 4.1, "kinetic_energy_and_motion": "Sn 59%, Au 41%"}, {"frequency_cm-1": 131, "symmetry": "B3u", "allowed_in": "infrared", "gruneisen_parameter": 2.7, "slope_cm-1_per_GPa": 4.5, "kinetic_energy_and_motion": "Sn 72%, Au 28%"}, {"frequency_cm-1": 142, "symmetry": "B2g", "allowed_in": "Raman", "gruneisen_parameter": 2.3, "slope_cm-1_per_GPa": 4.2, "kinetic_energy_and_motion": "Sn 71%, Au 29%"}], "bulk_modulus_GPa": 78, "percent_change_of_axes_for_1_percent_of_volume": {"a": 0.1, "b": 0.69, "c": 0.21}}, "ground_state": {"method": "r²SCAN", "program": "dft", "energy_above_hull_meV_per_atom": 32, "magnetic_order": "none"}, "notes_on_the_results": {"notes": ["If it's really a metal, free electrons largely hide the infrared lines.", "A separate calculation of its harmonic spectrum, by frozen waves, found no imaginary mode at its own wavevectors.", "The remaining notes are on the crystal's structure and ground state.", "The crystal lies 32 meV per atom above another structure of this formula, a measured one (COD 1510301) in space group P6_3/mmc."]}, "run_times": {"this_property": ["r²SCAN relaxation in a fixed cell, 8 runs (8 atoms, 480 k-points): from 11 s (1 step) to 21 s (4 steps) on 16 vCPUs (AMD EPYC), summing to 1.9 min.", "r²SCAN DFPT Γ-point phonons with their ground state, 3 runs (8 atoms, 480 k-points): 7.8 to 8.8 min each on 16 vCPUs (AMD EPYC), summing to 25 min.", "Together these used 7.3 vCPU-hours."]}}